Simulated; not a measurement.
{"formula": "CaSc2Ga3", "space_group": "P4/mmm", "property": "electric field gradients and quadrupole couplings", "method": {"name": "r²SCAN", "program": "dft", "known_error": "In our tests on 74 crystals, 83 quadrupole couplings of various elements lay typically 10% from the measured ones, and within 25% four times in five, though small ones can be far off."}, "notes": ["The gradients are for atoms at rest. Vzz is the tensor's principal value of largest size. A coupling is the size of eQVzz/h, for the isotope's tabulated quadrupole moment Q (Stone, IAEA, INDC(NDS)-0833, 2021). A site's number counts its element's sites in the structure's order."], "caution": "Some of these results are doubtful; see the notes after them.", "structure": {"cell": {"a": 3.447, "c": 10.262}, "sites": [["Ca", "1a", 0, 0, 0], ["Sc", "2g", 0, 0, 0.3429], ["Ga", "1d", 0.5, 0.5, 0.5], ["Ga", "2h", 0.5, 0.5, 0.1933]], "relaxed_in": "r²SCAN", "starting_structure": "a calculated one from the Alexandria database"}, "values": {"sites": {"Ca": {"Vzz_1e21_V_per_m2": -1.05, "asymmetry": 0.0, "isotope": "43Ca", "quadrupole_coupling_size_MHz": 1.03, "highest_NQR_line_MHz": 0.221}, "Sc": {"Vzz_1e21_V_per_m2": 1.22, "asymmetry": 0.0, "isotope": "45Sc", "quadrupole_coupling_size_MHz": 6.48, "highest_NQR_line_MHz": 1.39}, "Ga1": {"Vzz_1e21_V_per_m2": 1.87, "asymmetry": 0.0, "Vzz_axis": "along c (towards a neighbouring Ga)", "isotope": "69Ga", "quadrupole_coupling_size_MHz": 7.75, "highest_NQR_line_MHz": 3.87}, "Ga2": {"Vzz_1e21_V_per_m2": -0.25, "asymmetry": 0.0, "Vzz_axis": "along c (towards a neighbouring Ga)", "isotope": "69Ga", "quadrupole_coupling_size_MHz": 1.03, "highest_NQR_line_MHz": 0.516}}}, "ground_state": {"method": "r²SCAN", "program": "dft", "energy_above_hull_meV_per_atom": 56, "magnetic_order": "none"}, "notes_on_the_results": {"notes": ["By Löwdin's projections, Ga1's p orbital along the axis of Vzz holds 0.77 electrons, and the two across it 0.85 each on average; Ga2's p orbital along the axis of Vzz holds 0.83 electrons, and the two across it 0.81 each on average. These counts move charge from anions to cations, so they compare only between sites with like neighbours, and to about 0.03 electron. In our tests an imbalance of under 0.2 electron followed the gradient poorly.", "At Ca and Sc, a coarser mesh of k-points may change the gradient by up to a quarter, or by 0.04 × 10²¹ V/m² where it is small."]}, "run_times": {"this_property": ["r²SCAN single point with electric field gradients (6 atoms, 3,240 k-points): 11 s on 16 vCPUs (AMD EPYC).", "r²SCAN single point with electric field gradients (6 atoms, 1,568 k-points): 19 s on 4 vCPUs (AMD EPYC).", "r²SCAN single point (6 atoms, 726 k-points): 16 s on 4 vCPUs (AMD EPYC).", "Together these used 5.3 vCPU-minutes."]}}